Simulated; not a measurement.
{"formula": "Pt2SbS4", "space_group": "I4_1/a", "property": "Bader charges", "method": {"name": "r²SCAN, with Bader's analysis of the density", "program": "our DFT code", "known_error": "In our tests on over 100 crystals, our DFT code's and VASP's mean charges of an element differed by 0.01 e in the median, and by about 0.3 e at most, in perchlorates, where our DFT code's match a calculation with all the electrons."}, "notes": ["A Bader charge is not an oxidation state: in a salt it's usually smaller, and in an alloy it also counts how the atoms share the space.", "Our own script averages the atoms' charges, and gives any maximum of the density on a bond between two like atoms of a non-metal or metalloid to those atoms.", "Electrons between the atoms, as in an electride, count as an atom's unless the density has a maximum there.", "The values leave out spin–orbit coupling."], "structure": {"origin_choice": 2, "cell": {"a": 6.744, "c": 11.837}, "sites": [["Pt", "8c", 0, 0, 0], ["Sb", "4b", 0, 0.25, 0.625], ["S", "16f", 0.1526, 0.0484, 0.8262]], "relaxed_in": "r²SCAN", "starting_structure": "a calculated one from the Alexandria database"}, "values": {"mean_charges_e": {"Pt": 0.33, "Sb": 1.31, "S": -0.49}, "mean_basin_volumes_Å3": {"Pt": 18.8, "Sb": 19.0, "S": 19.5}}, "ground_state": {"method": "r²SCAN", "program": "our DFT code", "energy_above_hull_meV_per_atom": 61, "magnetic_order": "none"}, "run_times": {"this_property": ["Our DFT code, r²SCAN single point with Bader charges (14 atoms, 432 k-points): 13 s on 16 vCPUs (AMD EPYC)."]}}